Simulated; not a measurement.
{"formula": "TlAuI6", "space_group": "P-1", "property": "electric field gradients and quadrupole couplings", "method": {"name": "r²SCAN+rVV10", "program": "dft", "known_error": "These runs use's own PAW data, which differ from the ground state's."}, "notes": ["The gradients are for atoms at rest. Vzz is the tensor's principal value of largest size. A coupling is the size of eQVzz/h, for the isotope's tabulated quadrupole moment Q (Stone, IAEA, INDC(NDS)-0833, 2021). A site's number counts its element's sites in the structure's order.", "Spin–orbit coupling is left out, which can move the gradients at and beside Tl, Au and I. In our tests it moved some heavy elements' by next to nothing, and Bi's in Bi₂Se₃ by over half.", "We haven't compared a gradient at Tl with measurement, so the known error doesn't cover it."], "caution": "The crystal's structure or ground state is in some doubt; see the notes after the results.", "values": {"sites": {"Tl": {"Vzz_1e21_V_per_m2": 10.6, "asymmetry": 0.62}, "Au": {"Vzz_1e21_V_per_m2": 9.53, "asymmetry": 0.43, "Vzz_axis": "at 89° to its shortest bond (to I)", "isotope": "197Au", "quadrupole_coupling_size_MHz": 126, "highest_NQR_line_MHz": 65.0}, "I1": {"Vzz_1e21_V_per_m2": 114, "asymmetry": 0.01, "isotope": "127I", "quadrupole_coupling_size_MHz": 1890, "highest_NQR_line_MHz": 567}, "I2": {"Vzz_1e21_V_per_m2": 72.9, "asymmetry": 0.62, "isotope": "127I", "quadrupole_coupling_size_MHz": 1212, "highest_NQR_line_MHz": 341}, "I3": {"Vzz_1e21_V_per_m2": 80.7, "asymmetry": 0.14, "isotope": "127I", "quadrupole_coupling_size_MHz": 1342, "highest_NQR_line_MHz": 401}}}, "structure": {"cell": {"a": 4.772, "b": 8.829, "c": 7.876, "alpha": 91.54, "beta": 105.73, "gamma": 92.76}, "sites": [["Tl", "1a", 0, 0, 0], ["Au", "1e", 0.5, 0.5, 0], ["I", "2i", 0.2139, 0.112, 0.5906], ["I", "2i", 0.2595, 0.6294, 0.2311], ["I", "2i", 0.4156, 0.7444, 0.8093]], "relaxed_in": "r²SCAN+rVV10", "starting_structure": "a guess, made by putting other elements into another crystal's structure, and relaxing or resizing it with learned potentials"}, "ground_state": {"method": "r²SCAN+rVV10", "program": "dft", "energy_above_hull_meV_per_atom": 14, "magnetic_order": "none"}, "notes_on_the_results": {"notes": ["By Löwdin's projections in the DFT code, Au's d orbitals hold 9.52 electrons, and dxy + dx²−y² − (dxz + dyz)/2 − dz² is −0.37, with z along the axis of Vzz. These counts move charge from anions to cations, so they compare only between sites with like neighbours, and to about 0.03 electron. A positive imbalance makes Vzz more positive, but uneven p orbitals, which aren't counted, often outweigh it.", "The gradient at Au is less sure than the known error says. Those of linear gold(I) were 11 to 38% too small, and those of square-planar gold(III) up to 1.9 mm/s off, most of all where the measured one is near zero.", "The remaining notes are on the crystal's structure and ground state.", "Learned potentials relaxed some other structures of this formula and put them higher, and DFT didn't calculate them, so one may still be lower.", "In our tests on compounds of Rh, Ir, Pd, Pt or Au with oxygen or a halogen, so narrow a gap in r²SCAN+rVV10 was typically 45 to 65% narrower than HSE06's, which may itself be too wide."]}, "run_times": {"this_property": ["r²SCAN+rVV10 single point with electric field gradients (8 atoms, 144 k-points): 38 s on 4 vCPUs (Intel Xeon).", "r²SCAN+rVV10 single point (8 atoms, 144 k-points): 34 s on 16 vCPUs (Intel Xeon).", "Together these used 12 vCPU-minutes."]}}